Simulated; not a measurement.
{"formula": "Mn3Pd4Cu", "space_group": "Fmmm", "property": "altermagnetism and spin splitting", "method": {"name": "r²SCAN", "program": "dft", "known_error": "Its classing of a given order agreed with a second analysis for all 137 antiferromagnets in our tests, so it is as sure as the calculated order and structure."}, "notes": ["The remaining notes are on the crystal's structure and ground state.", "r²SCAN can give a metal moments that are too large, or that the real one lacks, and can choose the wrong order.", "r²SCAN's large moments on Mn made several metals' volumes over 5% too large in our tests."], "caution": "The crystal's structure or ground state is in some doubt; see the notes after the results.", "values": {"is_altermagnet": false, "largest_spin_moment_within_a_sphere_μB": 4.16}, "structure": {"cell": {"a": 5.676, "b": 7.153, "c": 11.329}, "sites": [["Mn", "4a", 0, 0, 0], ["Mn", "8i", 0, 0, 0.2545], ["Pd", "16j", 0.25, 0.25, 0.1242], ["Cu", "4b", 0, 0, 0.5]], "relaxed_in": "r²SCAN", "starting_structure": "a calculated one from the Alexandria database"}, "ground_state": {"method": "r²SCAN", "program": "dft", "energy_above_hull_meV_per_atom": 0, "magnetic_order": "antiferromagnetic"}, "notes_on_the_results": {"notes": ["In the calculated order, spins are opposed in all of the Mn2–Mn2 pairs at 2.84 Å and in all of the Mn1–Mn2 pairs at 2.88 Å. An element's sites are numbered as they come in the structure. The real crystal's pattern can be another.", "It isn't an altermagnet, since a translation takes one spin's atoms to the other's, which makes the two spins' bands the same at every k-point. None of the orders that were searched is one.", "The remaining notes are on the crystal's structure and ground state.", "The crystal's relaxation began in space group I4/mmm with 8 atoms in the primitive cell, and didn't keep that symmetry.", "Against the structure on which the magnetic orders were first compared, the lowest one's relaxation strains the crystal by up to 12.9%."]}}